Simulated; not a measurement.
{"formula": "Ti4Nb3Pd", "space_group": "Pmmm", "property": "plasma frequency and Fermi velocity", "method": {"name": "r²SCAN", "program": "The DFT code and BoltzTraP2 26.3.1", "known_error": "In our tests on 28 metals, its plasma frequencies missed the measured ones by 13% in the median and were mostly too high, most of all in the magnets Fe and FeSn, at 1.7 and 2.6 times the measured."}, "notes": ["BoltzTraP2 interpolated the bands from 6265 irreducible k-points. The sums over the Fermi surface are at 300 K, without spin–orbit coupling. The plasma frequency is Drude's, unscreened. All electrons are taken to have one mean free path λ, which isn't calculated. Correlations that make electrons heavier are left out.", "These are the figures of the magnetic order that is given, and can change much with that order."], "caution": "The crystal's structure or ground state is in some doubt; see the notes after the results.", "structure": {"cell": {"a": 3.25, "b": 4.544, "c": 9.152}, "sites": [["Ti", "1a", 0, 0, 0], ["Ti", "1c", 0, 0, 0.5], ["Ti", "2r", 0, 0.5, 0.2597], ["Nb", "1f", 0.5, 0.5, 0], ["Nb", "2s", 0.5, 0, 0.2509], ["Pd", "1h", 0.5, 0.5, 0.5]], "relaxed_in": "r²SCAN", "starting_structure": "a calculated one from the Alexandria database"}, "values": {"plasma_frequency_eV": 3.67, "rms_fermi_velocity_1e5_m_per_s": 2.57, "resistivity_times_mean_free_path_1e-16_ohm_m2": 10.2, "lowest_plasma_frequency_eV": 2.84, "highest_plasma_frequency_eV": 4.62, "resistivity_times_mean_free_path_along_best_axis_1e-16_ohm_m2": 6.83, "resistivity_times_mean_free_path_along_worst_axis_1e-16_ohm_m2": 15.7}, "ground_state": {"method": "r²SCAN", "program": "dft", "energy_above_hull_meV_per_atom": 66, "magnetic_order": "antiferromagnetic"}, "notes_on_the_results": {"notes": ["The plasma frequency is 4.62 eV along a, 3.33 along b and 2.84 along c, with a root mean square of 3.67. On their own k-mesh, these sums have 1.32 states per eV and atom at the Fermi level.", "The resistivity times λ is 6.83 × 10⁻¹⁶ Ω m² along a, 11.8 along b and 15.7 along c, with a harmonic mean of 10.2.", "The remaining notes are on the crystal's structure and ground state.", "DFT often gives a metal weak moments that the real one lacks, so this one's may not be real."]}, "run_times": {"this_property": ["r²SCAN single point with band energies, 31 runs (16 atoms, 320 k-points, spin-polarised): from 45 s (bands at 418 k-points) to 2.4 min (bands at 417 k-points) on 16 vCPUs (AMD EPYC), summing to 41 min.", "BoltzTraP2, band interpolation and Boltzmann transport, 5 runs (16 atoms, 30 bands): from 7 s (60 irreducible k-points) to 53 s (2,300 irreducible k-points) on 4 vCPUs, summing to 89 s.", "BoltzTraP2, band interpolation and Boltzmann transport (16 atoms, 30 bands, 6,265 irreducible k-points): 3.9 min on 32 vCPUs (AMD EPYC).", "Together these used 13 vCPU-hours."]}}